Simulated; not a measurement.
{"series": "Capture at the levels of Li_Zn–S_O in wurtzite ZnO", "what_changes": "the charge", "about": "These values are gathered from the members' own records, and the series may have further members that aren't given here. A pair of members is compared in the methods that have both. The methods disagree on it if two put it in opposite orders, each by more than any stated margin, and it's otherwise too close to tell if one is within that margin. Signs are counted likewise. A percentage is null where the mean size is within the margin. Agreement between methods doesn't show that they're right.", "quantities": [{"quantity": "the level above the valence band, in eV", "methods_and_checks": ["DFT, in supercells of 120 to 224 sites, with the screened hybrid HSE06, r²SCAN with 1/ε∞ of exact exchange (DD-r²SCAN), the middle-range hybrid HISS and plain r²SCAN. Each has its own band edges and its own curves, along the line between the two charges' minima. A small v is a vacancy. HSE06's levels passed their lab check, missing 55 measured ones, mostly in Si, Ge and GaN, by 0.13 eV on average (10% of the gap), while HISS's and r²SCAN's failed it. HSE06's differences within a host missed by 0.14 eV, nearly their own mean size, its only three in oxides were about 0.4 eV too shallow, and no gate oxide or silicon nitride was checked."], "members": [{"member": "(+3/+2)", "note": "+2 is never the stable charge. Its own record has further notes. In Li_Zn–S_O(+3), Li has left its site. In Li_Zn–S_O(+2), Li has left its site.", "HSE06": 1.13, "DD-r²SCAN": 1.43, "HISS": 1.57}, {"member": "(+2/+1)", "note": "+2 is never the stable charge. Its own record has further notes. In Li_Zn–S_O(+2), Li has left its site.", "HSE06": 0.06, "DD-r²SCAN": 0.51, "HISS": 0.54}, {"member": "(+1/0)", "note": "0 is never the stable charge. Its own record has further notes. It's outside the gap in r²SCAN.", "HSE06": 1.16, "DD-r²SCAN": 1.43, "HISS": 1.63}, {"member": "(0/-1)", "note": "0 is never the stable charge.", "HSE06": 0.74, "DD-r²SCAN": 1.15, "HISS": 1.17}]}, {"quantity": "the mean of the two charges' relaxation energies, in eV", "methods_and_checks": ["DFT, in supercells of 120 to 224 sites, with the screened hybrid HSE06, r²SCAN with 1/ε∞ of exact exchange (DD-r²SCAN), the middle-range hybrid HISS and plain r²SCAN. Each has its own band edges and its own curves, along the line between the two charges' minima. A small v is a vacancy. These missed their lab check: 20 in HSE06, mostly in GaN, were too large by 0.17 eV on average (53% of their mean), as an offset and not a factor, though changes within a host were good to 28%."], "members": [{"member": "(+3/+2)", "note": "+2 is never the stable charge. Its own record has further notes. In Li_Zn–S_O(+3), Li has left its site. In Li_Zn–S_O(+2), Li has left its site. HSE06's, DD-r²SCAN's and HISS's rest on an extended curve.", "HSE06": 2.45, "DD-r²SCAN": 2.67, "HISS": 2.94}, {"member": "(+2/+1)", "note": "+2 is never the stable charge. Its own record has further notes. In Li_Zn–S_O(+2), Li has left its site. HSE06's and DD-r²SCAN's rest on an extended curve.", "HSE06": 0.99, "DD-r²SCAN": 1.1, "HISS": 1.2}, {"member": "(+1/0)", "note": "0 is never the stable charge. Its own record has further notes. HSE06's, DD-r²SCAN's, HISS's and r²SCAN's rest on an extended curve.", "HSE06": 2.26, "DD-r²SCAN": 2.39, "HISS": 2.72}, {"member": "(0/-1)", "note": "0 is never the stable charge. r²SCAN's rests on an extended curve.", "DD-r²SCAN": 0.66, "HISS": 0.77, "r²SCAN": 0.26}]}, {"quantity": "the classical barrier to capturing an electron, in eV, where the level is in the gap and the curves give one under 2.5", "methods_and_checks": ["DFT, in supercells of 120 to 224 sites, with the screened hybrid HSE06, r²SCAN with 1/ε∞ of exact exchange (DD-r²SCAN), the middle-range hybrid HISS and plain r²SCAN. Each has its own band edges and its own curves, along the line between the two charges' minima. A small v is a vacancy. These missed their lab check: half of 16 in HSE06 were 0.12 to 2.3 eV where the measured activation energy is under 0.09, so a high one doesn't show that the real capture is slow."], "members": [{"member": "(+3/+2)", "note": "+2 is never the stable charge. Its own record has further notes. In Li_Zn–S_O(+3), Li has left its site. In Li_Zn–S_O(+2), Li has left its site. HSE06's and DD-r²SCAN's rest on an extended curve."}, {"member": "(+2/+1)", "note": "+2 is never the stable charge. Its own record has further notes. In Li_Zn–S_O(+2), Li has left its site."}, {"member": "(+1/0)", "note": "0 is never the stable charge. Its own record has further notes. HSE06's rests on an extended curve."}, {"member": "(0/-1)", "note": "0 is never the stable charge. r²SCAN's rests on an extended curve."}]}, {"quantity": "the classical barrier to capturing a hole, in eV, where the level is in the gap and the curves give one under 2.5", "methods_and_checks": ["DFT, in supercells of 120 to 224 sites, with the screened hybrid HSE06, r²SCAN with 1/ε∞ of exact exchange (DD-r²SCAN), the middle-range hybrid HISS and plain r²SCAN. Each has its own band edges and its own curves, along the line between the two charges' minima. A small v is a vacancy. These missed their lab check: half of 16 in HSE06 were 0.12 to 2.3 eV where the measured activation energy is under 0.09, so a high one doesn't show that the real capture is slow."], "members": [{"member": "(+3/+2)", "note": "+2 is never the stable charge. Its own record has further notes. In Li_Zn–S_O(+3), Li has left its site. In Li_Zn–S_O(+2), Li has left its site."}, {"member": "(+2/+1)", "note": "+2 is never the stable charge. Its own record has further notes. In Li_Zn–S_O(+2), Li has left its site. DD-r²SCAN's rests on an extended curve.", "DD-r²SCAN": 0.07, "HISS": 0.09}, {"member": "(+1/0)", "note": "0 is never the stable charge. Its own record has further notes. DD-r²SCAN's rests on an extended curve."}, {"member": "(0/-1)", "note": "0 is never the stable charge. HSE06's, DD-r²SCAN's, HISS's and r²SCAN's rest on an extended curve.", "HSE06": 0.04, "HISS": 0.09, "r²SCAN": 0.0}]}]}